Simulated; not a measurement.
{"formula": "C4H7N5O", "space_group": "P-1", "property": "electric field gradients and quadrupole couplings", "method": {"name": "r²SCAN+rVV10", "program": "dft", "known_error": "In our tests on 74 crystals, 83 quadrupole couplings of various elements lay typically 10% from the measured ones, and within 25% four times in five, though small ones can be far off."}, "notes": ["The gradients are for atoms at rest. Vzz is the tensor's principal value of largest size. A coupling is the size of eQVzz/h, for the isotope's tabulated quadrupole moment Q (Stone, IAEA, INDC(NDS)-0833, 2021). A site's number counts its element's sites in the structure's order.", "Our tests had no ²H, and no ¹⁴N in a molecule. Where water or a CH₃, NH₃ or NH₄ group turns, a measured coupling is an average, and can be far smaller.", "The remaining notes are on the crystal's structure and ground state.", "In a crystal of molecules, the gap in r²SCAN+rVV10 was typically 35 to 45% narrower than by G₀W₀ in our tests."], "caution": "Some of these results are doubtful; see the notes after them.", "structure": {"cell": {"a": 5.119, "b": 7.58, "c": 8.38, "alpha": 67.45, "beta": 86.64, "gamma": 71.29}, "sites": [["C", "2i", 0.0284, 0.1299, 0.1244], ["C", "2i", 0.1089, 0.215, 0.4998], ["C", "2i", 0.2201, 0.6877, 0.9127], ["C", "2i", 0.2299, 0.7797, 0.3415], ["H", "2i", 0.1902, 0.5663, 0.0267], ["H", "2i", 0.2368, 0.4289, 0.3247], ["H", "2i", 0.2525, 0.6424, 0.8024], ["H", "2i", 0.4026, 0.7223, 0.9354], ["H", "2i", 0.3868, 0.4072, 0.6524], ["H", "2i", 0.4541, 0.1874, 0.3684], ["H", "2i", 0.4801, 0.1735, 0.8311], ["O", "2i", 0.2204, 0.1156, 0.0308], ["N", "2i", 0.03, 0.9677, 0.2747], ["N", "2i", 0.1463, 0.6634, 0.4839], ["N", "2i", 0.1922, 0.0309, 0.6207], ["N", "2i", 0.2572, 0.2812, 0.3632], ["N", "2i", 0.4649, 0.7226, 0.2705]], "relaxed_in": "r²SCAN+rVV10", "starting_structure": "a measured one from the Crystallography Open Database"}, "values": {"sites": {"C1": {"Vzz_1e21_V_per_m2": 3.6, "asymmetry": 0.89}, "C2": {"Vzz_1e21_V_per_m2": 1.79, "asymmetry": 0.41}, "C3": {"Vzz_1e21_V_per_m2": 1.02, "asymmetry": 0.32}, "C4": {"Vzz_1e21_V_per_m2": -2.05, "asymmetry": 0.61}, "H1": {"Vzz_1e21_V_per_m2": 2.84, "asymmetry": 0.03, "isotope": "2H", "quadrupole_coupling_size_MHz": 0.196, "highest_NQR_line_MHz": 0.149}, "H2": {"Vzz_1e21_V_per_m2": 3.74, "asymmetry": 0.15, "isotope": "2H", "quadrupole_coupling_size_MHz": 0.258, "highest_NQR_line_MHz": 0.204}, "H3": {"Vzz_1e21_V_per_m2": 2.78, "asymmetry": 0.03, "isotope": "2H", "quadrupole_coupling_size_MHz": 0.192, "highest_NQR_line_MHz": 0.145}, "H4": {"Vzz_1e21_V_per_m2": 2.72, "asymmetry": 0.03, "isotope": "2H", "quadrupole_coupling_size_MHz": 0.188, "highest_NQR_line_MHz": 0.143}, "H5": {"Vzz_1e21_V_per_m2": 2.87, "asymmetry": 0.2, "isotope": "2H", "quadrupole_coupling_size_MHz": 0.198, "highest_NQR_line_MHz": 0.158}, "H6": {"Vzz_1e21_V_per_m2": 3.04, "asymmetry": 0.2, "isotope": "2H", "quadrupole_coupling_size_MHz": 0.21, "highest_NQR_line_MHz": 0.168}, "H7": {"Vzz_1e21_V_per_m2": 3.41, "asymmetry": 0.14, "isotope": "2H", "quadrupole_coupling_size_MHz": 0.236, "highest_NQR_line_MHz": 0.185}, "O": {"Vzz_1e21_V_per_m2": -15.7, "asymmetry": 0.12, "isotope": "17O", "quadrupole_coupling_size_MHz": 9.69, "highest_NQR_line_MHz": 2.9}, "N1": {"Vzz_1e21_V_per_m2": -8.3, "asymmetry": 0.44, "Vzz_axis": "at 88° to its shortest bond (to C)", "isotope": "14N", "quadrupole_coupling_size_MHz": 4.1, "highest_NQR_line_MHz": 3.52}, "N2": {"Vzz_1e21_V_per_m2": 5.62, "asymmetry": 0.84, "Vzz_axis": "at 39° to its shortest bond (to C)", "isotope": "14N", "quadrupole_coupling_size_MHz": 2.78, "highest_NQR_line_MHz": 2.66}, "N3": {"Vzz_1e21_V_per_m2": 10.6, "asymmetry": 0.09, "Vzz_axis": "at 59° to its shortest bond (to C)", "isotope": "14N", "quadrupole_coupling_size_MHz": 5.22, "highest_NQR_line_MHz": 4.04}, "N4": {"Vzz_1e21_V_per_m2": -8.52, "asymmetry": 0.33, "Vzz_axis": "at 78° to the line to its nearest atom, an H", "isotope": "14N", "quadrupole_coupling_size_MHz": 4.21, "highest_NQR_line_MHz": 3.51}, "N5": {"Vzz_1e21_V_per_m2": -7.09, "asymmetry": 0.52, "Vzz_axis": "at 83° to the line to its nearest atom, an H", "isotope": "14N", "quadrupole_coupling_size_MHz": 3.5, "highest_NQR_line_MHz": 3.08}}}, "ground_state": {"method": "r²SCAN+rVV10", "program": "dft", "energy_above_hull_meV_per_atom": 131, "magnetic_order": "none"}, "notes_on_the_results": {"notes": ["By Löwdin's projections, N1's p orbital along the axis of Vzz holds 1.53 electrons, and the two across it 1.14 each on average; N3's p orbital along the axis of Vzz holds 0.96 electrons, and the two across it 1.46 each on average; N4's p orbital along the axis of Vzz holds 1.71 electrons, and the two across it 1.27 each on average. These counts move charge from anions to cations, so they compare only between sites with like neighbours, and to about 0.03 electron. In our tests such counts followed large changes of a gradient, but not always those of about 10%.", "Where the asymmetry is near 1, Vzz's sign and axis say little."]}, "run_times": {"this_property": ["r²SCAN+rVV10 single point with electric field gradients (34 atoms, 160 k-points): 13 s on 16 vCPUs (AMD EPYC).", "r²SCAN+rVV10 single point (34 atoms, 160 k-points): 18 s on 16 vCPUs (AMD EPYC).", "Together these used 8.3 vCPU-minutes."]}}